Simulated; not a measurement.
{"formula": "Y2O3", "space_group": "Ia-3", "property": "the gap in a hybrid that is tuned to an exact condition in this crystal", "method": {"name": "an optimally tuned hybrid, starting from the crystal as relaxed in r²SCAN", "program": "Our DFT code; Quantum ESPRESSO 7.5 and the patched development version 8.0dev_s227 for the tuning; Wannier90 4.0.3", "run_in": "an optimally tuned hybrid with spin–orbit coupling", "in_general": "It is a PBE-based variant of Wing et al.'s hybrid (arXiv:2012.03278). Exact exchange has a share 1/ε∞ at long range. At short range it is tuned until removing an electron from a valence Wannier function costs its level's depth. Elements beyond Ni bring spin–orbit coupling. On 16 simple solids' measured cells, ours missed measured gaps by 0.13 eV on average, 0.4 at worst, allowing for omitted zero-point motion. Quantum ESPRESSO gives the energies, Wannier90 the function, pydefect the images' term and our DFT code the bands. Our own scripts find the share and the function's level and spread, and take spin–orbit coupling and off-mesh edges from a simpler hybrid.", "caveats": ["With r²SCAN's permittivity in place of a hybrid's, this version's gaps lay 0.1 eV under the published method's on average in 16 solids, and 0.3 eV under at most."]}, "notes": ["The crystal as relaxed in r²SCAN was calculated, with no atom moved, in a hybrid based on PBE whose share of exact exchange changes smoothly with the distance between electrons, from one value to another, and is half-way at 1.3 Å. That distance, set by a range parameter of 0.2 per bohr, is held fixed. Quantum ESPRESSO and Wannier90 tuned the share, and our DFT code gave the bands.", "The share at short range was tuned on a Wannier function of the topmost isolated valence bands (9 per formula unit), the one whose mean level was highest in a first trial. Its centre is at O, and its spread is 1.19 Å².", "This is the gap of a rigid lattice. Zero-point motion narrows MgO's by 0.5 eV and LiF's by 1.2 (Miglio et al., arXiv:2011.12765; Engel et al., arXiv:2205.04265)."], "structure": {"cell": {"a": 10.61}, "sites": [["Y", "8a", 0, 0, 0], ["Y", "24d", 0.2825, 0, 0.25], ["O", "48e", 0.0983, 0.1408, 0.6299]], "relaxed_in": "r²SCAN", "starting_structure": "a measured one from the Crystallography Open Database"}, "values": {"band_gap_by_the_optimally_tuned_hybrid_in_eV": 6.54, "excess_of_the_least_direct_gap_over_the_band_gap_by_the_optimally_tuned_hybrid_in_eV": 0.02, "tuned_share_of_exact_exchange_at_short_range_in_%": 27.1, "spread_of_the_Wannier_function_that_it's_tuned_on_in_Å²": 1.19}, "notes_on_the_results": {"notes": ["At long range the share is 26.7%, the inverse of the electronic permittivity, which by perturbation theory in r²SCAN is 3.75.", "In exact theory, taking an electron out of the highest filled level costs just that level's depth. A solid's bands are too spread out to show whether a hybrid obeys this, so it is asked of the function. In a cell of 40 atoms, with 0.66 eV added for the hole's periodic images, taking the electron out cost 0.04 eV more than the depth at a share of 26%, and 0.16 eV less than the depth at a share of 31%. A straight line through those gives the tuned share, 27.1%. An error of a tenth in the images' term would move that by 1.6 points.", "Band gap in the tuned hybrid, with spin–orbit coupling: 6.54 eV, indirect, from a point near k = (0.5, 0, 0) to Γ. At their nearest, the two edges' k-points lie 0.30 Å⁻¹ apart. The least direct gap is 6.56 eV, at Γ. Without the coupling the band gap is the same. Here k is in the reciprocal axes of the conventional cell."]}, "run_times": {"this_calculation": ["Our DFT code, r²SCAN DFPT permittivity and Born charges with their ground state (40 atoms, 3×3×3 k-mesh): 63 s on 16 vCPUs (AMD EPYC).", "pydefect, image-charge correction: 2 s on 4 vCPUs (Intel Xeon).", "Our DFT code, PBE-based global hybrid single point with band energies (40 atoms, 2×2×2 k-mesh, bands at 2 k-points): 65 s on 16 vCPUs (AMD EPYC).", "Our DFT code, range-separated hybrid single point (40 atoms, 2×2×2 k-mesh): 83 s on 16 vCPUs (Intel Xeon).", "Our DFT code, r²SCAN+SOC single point with band energies (40 atoms, 3×3×3 k-mesh, with a search for the band edges over many further k-points): 29 s on one H100 GPU.", "Our DFT code, PBE-based global hybrid+SOC single point with band energies (40 atoms, 2×2×2 k-mesh, bands at 2 k-points): 17 min on 32 vCPUs (Intel Xeon)."]}}